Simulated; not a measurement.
{"formula": "YGaS3", "space_group": "Ama2", "property": "orbital make-up of the electronic states", "method": {"name": "r²SCAN+rVV10, with Löwdin's projections of the states", "program": "our DFT code", "known_error": "In our tests on 61 crystals, our DFT code and VASP agreed within 0.05 eV on a centre and 1 point on a share nine times in ten, but another choice of orbitals often changes a share by 10 to 60% of itself, and typically moves a centre by 0.1 eV, or by 0.3 for an early metal's d and 0.7 for a metal's p."}, "notes": ["Our DFT code projects the states on free atoms' orbitals, made orthogonal by Löwdin's method, and our own script averages over energy, so counts and shares are approximate.", "A shell's centre is the mean energy of the middle 80% of its filled states, over all its element's atoms, and its marks are the means around their 10% and 90% points. Its count includes its share of the bonds, so a formally empty shell has one too.", "Energies are from the valence-band top, and states are counted down to −17 eV. A shell may have gaps between its marks, so its centre is a mean and needn't be a level. Weight in a distant band can pull a mark far out, and the centre too.", "The shares of the highest filled and the lowest empty state are means over any states that are degenerate with them. Those within 0.3 eV can differ, since a flatter band nearby can outweigh that state.", "The rest of the states lies in shells that aren't named, such as most elements' outer s, or in no orbital, as between the atoms. Most metals' empty p shells aren't projected on, so their neighbours' counts and shares take in part of that weight.", "The d shell of Y is wide enough to take in part of the neighbours' states, so its weight in the filled states can be too high.", "The remaining notes are on the crystal's structure and ground state.", "The gap in r²SCAN+rVV10 is typically 20 to 30% too narrow, by our tests."], "structure": {"cell": {"a": 3.861, "b": 20.722, "c": 6.328}, "sites": [["Y", "4b", 0.25, 0.1698, 0], ["Ga", "4b", 0.25, 0.3834, 0.0646], ["S", "4b", 0.25, 0.0713, 0.7063], ["S", "4b", 0.25, 0.2822, 0.2301], ["S", "4b", 0.25, 0.39, 0.7133]], "relaxed_in": "r²SCAN+rVV10", "starting_structure": "a calculated one from the Alexandria database"}, "values": {"filled_shells": {"Y 4d": {"electrons_per_atom": 1.7, "centre_eV": null, "lower_mark_eV": null, "upper_mark_eV": -0.9}, "Ga 4s": {"electrons_per_atom": 0.9, "centre_eV": -7.23, "lower_mark_eV": -12.7, "upper_mark_eV": -4.4}, "Ga 4p": {"electrons_per_atom": 1.6, "centre_eV": null, "lower_mark_eV": null, "upper_mark_eV": -1.9}, "S 3p": {"electrons_per_atom": 4.7, "centre_eV": -1.87, "lower_mark_eV": -4.1, "upper_mark_eV": -0.6}}, "shares_within_0.3_eV_of_the_valence_band_top_percent": {"S 3p": 91, "Y 4d": 3, "Ga 4p": 1, "the rest": 4}, "shares_within_0.3_eV_of_the_conduction_band_bottom_percent": {"Y 4d": 44, "Ga 4s": 23, "S 3p": 14, "Ga 4p": 6, "the rest": 12}, "shares_of_the_highest_filled_state_percent": {"S 3p": 96, "Ga 4p": 1, "the rest": 3}, "shares_of_the_lowest_empty_state_percent": {"Y 4d": 41, "Ga 4s": 25, "S 3p": 17, "Ga 4p": 6, "the rest": 11}}, "ground_state": {"method": "r²SCAN+rVV10", "program": "our DFT code", "energy_above_hull_meV_per_atom": 63, "magnetic_order": "none"}, "notes_on_the_results": {"notes": ["Part of Y 4d lies far down, among the s bands, which pull its lower mark down to −11.7 eV, and can pull its centre too, which comes out at −3.30 eV, so neither is given as a value.", "Part of Ga 4p lies far down, among the s bands, which pull its lower mark down to −11.9 eV, and can pull its centre too, which comes out at −5.68 eV, so neither is given as a value."]}, "run_times": {"this_property": ["Our DFT code, r²SCAN+rVV10 single point with density of states (10 atoms, 112 k-points, 1,134-point k-mesh for the density of states): 47 s on 16 vCPUs (AMD EPYC)."]}}